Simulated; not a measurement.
{"formula": "NaNpO2(CO3)", "space_group": "Pmn2_1", "property": "refractive index and optical absorption", "method": {"name": "r²SCAN by independent particles, moved to HSE06's gap, without excitons, local fields, phonons or spin–orbit coupling", "program": "dft", "known_error": "We have no test on magnets, and in our tests on 54 other crystals with direct gaps over 1.2 eV, it missed the refractive index measured below the gap by 3% on average."}, "notes": ["Spin–orbit coupling, which is left out, splits a partly filled f shell, and may change the gap and this spectrum markedly.", "The onsets share the error of HSE06's gap. We have no test on such magnets, and in our tests on four magnetic dioxides of actinides HSE06 missed the measured gap by 0.3 eV on average.", "Coordinates of k are in the reciprocal axes of the conventional cell.", "The remaining notes are on the crystal's structure and ground state.", "A partly filled 5f shell has several states in r²SCAN, and a calculation can end in one that is up to 0.1 eV per atom above the lowest, with another gap and another ranking of the magnetic orders.", "The ground state's moments on neptunium are the spins alone, without the orbital moments that spin–orbit coupling brings. The real moments on neptunium, and their order, may be quite different, or they may vanish.", "r²SCAN puts the filled 5f levels of neptunium too high and the empty ones too low, so the real gap may be much wider than r²SCAN's, as it was by 1.5 to 2 eV in our tests of three dioxides.", "r²SCAN can choose the wrong magnetic order, or give one to a crystal that really has none."], "caution": "Some of these results are doubtful; see the notes after them.", "values": {"refractive_index_at_long_wavelengths": 1.67, "electronic_permittivity": 2.8, "refractive_index_at_589_nm": 1.69, "refractive_index_at_589_nm_by_polarisation": {"along a": 1.66, "along b": 1.62, "along c": 1.79}, "birefringence_at_long_wavelengths": 0.163, "birefringence_at_589_nm": 0.169, "abbe_number": 57, "onset_of_direct_absorption_at_1_per_μm_eV": 4.09, "onset_above_band_gap_eV": 0.11, "onset_of_direct_absorption_at_10_per_μm_eV": 7.11, "direct_absorption_at_589_nm_per_μm": 0, "efficiency_of_an_ideal_solar_cell_0.5_μm_thick_by_direct_absorption_percent": 0.0}, "structure": {"cell": {"a": 4.89, "b": 4.385, "c": 10.602}, "sites": [["Na", "2a", 0, 0.2786, 0], ["Np", "2a", 0, 0.7662, 0.2551], ["C", "2a", 0, 0.85, 0.7518], ["O", "2a", 0, 0.1387, 0.7801], ["O", "2a", 0, 0.742, 0.4267], ["O", "2a", 0, 0.7802, 0.0819], ["O", "4b", 0.2322, 0.723, 0.7382]], "relaxed_in": "r²SCAN", "starting_structure": "a calculated one from the Materials Project"}, "ground_state": {"method": "r²SCAN", "program": "dft", "energy_above_hull_meV_per_atom": 0, "magnetic_order": "ferromagnetic", "kind_of_order_is_decided_in_this_method": false}, "notes_on_the_results": {"notes": ["Every transition is moved up by 2.24 eV, which makes the least direct gap 3.98 eV, as in HSE06. That is also its band gap.", "The transition across r²SCAN's least direct gap, at the zone-boundary point k = (0, 0.5, 0), is forbidden or nearly so: its Kane energy 2|p|²/m is under 0.01 eV. No transition at that point up to 3.0 eV higher has a mean Kane energy of 1 eV.", "Some polarisation reaches 1 per μm at 4.06 eV, but from 4.99 to 6.02 eV none does, and only at 6.87 eV do they all. By axis, it is first reached at 4.06 eV along a, 4.10 eV along b and 6.87 eV along c. In between, the strongest absorption falls back to 0.00 per μm, at 5.28 eV.", "Up to 11 eV, the mean ε₂, smoothed, has peaks of 1.3 at 7.4 eV, 2.5 at 8.9 eV and 4.5 at 10.1 eV.", "The shift exceeds the gap that it corrects, so the strength of the absorption near the edge is uncertain. Where that absorption is strong, the index is uncertain too, even at long wavelengths. In a magnet one shift for all transitions is crude, and those within an ion's own shell, which colour many such crystals, are missing. Local fields, which are strong in a molecule or a molecular ion, would lower the index most along its bonds, and can halve the birefringence, though they hardly changed a carbonate's. With Np, spin–orbit coupling could lower the edge by anything from almost nothing to about 1.2 eV, depending on which states form it. If p, d or f levels of Np form a band edge, spin–orbit coupling mixes them, which can brighten a weak or forbidden transition, though not one that parity forbids, and can shrink the spread between polarisations. r²SCAN misplaces the f levels of Np, so the transitions from or to them are unreliable.", "A weaker band lies below the main absorption, and the onset at 1 per μm may be either's.", "The remaining notes are on the crystal's structure and ground state.", "The magnetic order is undecided, since the lowest states are too close to rank with confidence."]}, "run_times": {"this_property": ["HSE06 single point with band energies, 2 runs (16 atoms, 36 k-points, bands at 4 k-points, spin-polarised): 3.5 to 4.3 min each on 16 vCPUs (AMD EPYC).", "PBEsol+U single point, 2 runs (16 atoms, 18 k-points, spin-polarised): 14 to 37 s each on 4 vCPUs (AMD EPYC).", "PBEsol+U search for the lowest filling of the orbitals (16 atoms, 18 k-points, spin-polarised, light settings): 80 s on 4 vCPUs (AMD EPYC).", "r²SCAN single point with independent-particle optics, 2 runs (16 atoms, 168 k-points, spin-polarised): 50 s (1 k-point for the optics, 48 empty bands) and 5.4 min (73 empty bands) on 16 vCPUs (AMD EPYC).", "Together these used 3.9 vCPU-hours."]}}